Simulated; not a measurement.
{"formula": "GeAs2Se4", "space_group": "R-3m", "property": "Seebeck coefficient against doping and temperature", "of": {"carriers": "electrons"}, "method": {"name": "Boltzmann equation at a constant relaxation time, on r²SCAN's bands with spin–orbit coupling and without rVV10", "program": "The DFT code and BoltzTraP2 26.3.1", "known_error": "In our tests on 18 doped crystals with gaps under 1 eV in r²SCAN, it missed 76 measured coefficients by 24 μV/K in the median, and nine in ten by under 100. Our checks add no k-points between the lines that a note describes, so a value can occasionally be off by several times what they show, above all where many bands cross near an edge, as in a supercell."}, "notes": ["The undoped values hang on the gap, and the coefficient above all on the assumption that electrons and holes have the same relaxation time. At 300 K they hold only for a perfect crystal, since a real one's defects can outnumber so few carriers.", "Each mass is that of one parabolic band with as many electrons and the same conductivity or Seebeck coefficient. Those are of the electrons alone, and count the undoped crystal's own among them.", "The values without an axis are for grains of all orientations side by side.", "While one sign of carrier conducts, the coefficient depends on how the relaxation time changes with energy, and not on its length. The second set of values has scattering in proportion to the density of states, which in doped crystals missed measurements by more, nearly always falling short, and sometimes had the wrong sign.", "Doping only moves the Fermi level in the static crystal's bands, which is crude at 10²¹ per cm³. Phonon drag and polarons are left out, and whether the crystal can be so doped or so heated isn't calculated."], "caution": "Some of these results are doubtful; see the notes after them.", "values": {"net_doping_per_cm3": [1e+18, 1e+19, 1e+20, 1e+21], "seebeck_coefficient_microvolt_per_K": {"300 K": [-443, -258, -108, -59], "600 K": [-458, -371, -195, -107], "900 K": [null, -307, -270, -144]}, "seebeck_coefficient_with_scattering_by_density_of_states_microvolt_per_K": {"300 K": [-311, -139, -42, 2], "600 K": [-426, -263, -109, -19], "900 K": [-257, -291, -164, -43]}, "seebeck_coefficient_by_axis_microvolt_per_K": {"a": {"300 K": [-442, -257, -108, -55], "600 K": [-484, -369, -192, -101], "900 K": [null, -331, -263, -136]}, "c": {"300 K": [-454, -268, -116, -85], "600 K": [-247, -395, -228, -143], "900 K": [176, -161, -320, -183]}}, "conductivity_over_relaxation_time_1e18_per_ohm_m_s": {"300 K": [0.12, 1.2, 9.5, 64], "600 K": [0.11, 0.91, 8.1, 64], "900 K": [0.72, 1.1, 7.3, 63]}, "conductivity_over_relaxation_time_by_axis_1e18_per_ohm_m_s": {"a": {"300 K": [0.17, 1.7, 13, 81], "600 K": [0.15, 1.2, 11, 82], "900 K": [0.87, 1.4, 9.7, 79]}, "c": {"300 K": [0.031, 0.3, 2.5, 29], "600 K": [0.037, 0.25, 2.4, 30], "900 K": [0.43, 0.45, 2.6, 31]}}, "undoped_seebeck_coefficient_microvolt_per_K": {"300 K": null, "600 K": null, "900 K": null}, "undoped_seebeck_coefficient_with_scattering_by_density_of_states_microvolt_per_K": {"300 K": -801, "600 K": -369, "900 K": -243}, "undoped_seebeck_coefficient_by_axis_microvolt_per_K": {"a": {"300 K": null, "600 K": null, "900 K": null}, "c": {"300 K": 731, "600 K": 392, "900 K": 215}}, "undoped_conductivity_over_relaxation_time_1e18_per_ohm_m_s": {"300 K": 6.6e-05, "600 K": 0.057, "900 K": 0.71}, "undoped_conductivity_over_relaxation_time_by_axis_1e18_per_ohm_m_s": {"a": {"300 K": 7.7e-05, "600 K": 0.068, "900 K": 0.84}, "c": {"300 K": 4.4e-05, "600 K": 0.037, "900 K": 0.44}}, "undoped_carriers_of_each_sign_per_cm3": {"300 K": 310000000000000.0, "600 K": 3.6e+17, "900 K": 5.3e+18}, "fermi_level_above_the_conduction_band_bottom_eV": {"300 K": [-0.05, 0.02, 0.1, 0.33], "600 K": [-0.18, -0.07, 0.07, 0.31], "900 K": [-0.22, -0.16, 0.01, 0.28]}, "conductivity_mass_in_electron_masses": {"300 K": [0.23, 0.23, 0.3, 0.44], "600 K": [0.31, 0.31, 0.35, 0.44], "900 K": [0.37, 0.37, 0.39, 0.45]}, "seebeck_mass_in_electron_masses": {"300 K": [0.68, 0.73, 0.85, 2.0], "600 K": [0.89, 0.91, 0.99, 2.0], "900 K": [null, 1.2, 1.3, 1.9]}, "highest_power_factor_over_relaxation_time_1e10_W_per_m_K2_s": {"300 K": 22, "600 K": 74, "900 K": null}, "doping_at_that_power_factor_per_cm3": {"300 K": 1e+21, "600 K": 1e+21, "900 K": null}, "seebeck_coefficient_at_that_power_factor_microvolt_per_K": {"300 K": -59, "600 K": -107, "900 K": null}, "with_a_coefficient_of_at_least_100_microvolt_per_K": {"highest_power_factor_over_relaxation_time_1e10_W_per_m_K2_s": {"300 K": 12}, "doping_at_that_power_factor_per_cm3": {"300 K": 5e+19}, "seebeck_coefficient_at_that_power_factor_microvolt_per_K": {"300 K": -143}}, "gap_of_these_bands_eV": 0.57}, "structure": {"cell": {"a": 3.82, "c": 37.696}, "sites": [["Ge", "3a", 0, 0, 0], ["As", "6c", 0, 0, 0.4239], ["Se", "6c", 0, 0, 0.1282], ["Se", "6c", 0, 0, 0.2896]], "relaxed_in": "r²SCAN+rVV10", "starting_structure": "a calculated one, made by putting other elements into a structure from the Materials Project or the Crystallography Open Database and relaxing it with the learned potential PET-OMat"}, "ground_state": {"method": "r²SCAN+rVV10", "program": "dft", "energy_above_hull_meV_per_atom": 73, "magnetic_order": "none"}, "notes_on_the_results": {"notes": ["The undoped crystal's own electrons and holes change the coefficient by 10 μV/K or more up to 10¹⁸ per cm³ at 600 K and up to 10¹⁹ at 900 K, and the second set's often at heavier doping and lower temperature too. Those values hang on the gap, and on giving electrons and holes the same relaxation time. r²SCAN usually makes a gap too narrow. HSE06 gives these bands a gap of 0.75 eV.", "The bands have a gap of 0.57 eV, against a gap of 0.64 eV without spin–orbit coupling.", "The sums count the calculated bands' states within 1.2 eV of the band edges, with BoltzTraP2's limit on the Fermi function's argument (fd._FD_XMAX) set to 60. For the second set, our script finds the mean squared velocity at each energy in bins of 0.005 meV, on up to eight randomly shifted k-meshes.", "BoltzTraP2 interpolated the bands from 4,416 k-points that symmetry leaves distinct, and misses further points near the edges by about 1 meV. The crystal's lattice planes lie up to 12.6 Å apart, so each k-point near a band edge was put on a line of 16 across the zone, at right angles to those planes. As a check, the sums were repeated with lines of half as many, and with a Fourier series that is smoother from one line to the next, each time with other random shifts. That changes the given tables of Seebeck coefficients and conductivities by 5% or less, with a coefficient's size taken as at least 86 μV/K and at most 500. Any that it changes by over 5%, or doesn't give, is null, as is an axis's coefficient wherever its conductivity is. So is any mass or power factor that rests on one, or itself changes by over 10%, or whose best doping isn't settled.", "The highest power factor is sought among the dopings of 10¹⁷ to 10²¹ per cm³ that give the coefficient the carriers' own sign, and leave the Fermi level within 0.5 eV of the gap. At 300 and 600 K it is still rising at one of those limits. At 300 K its coefficient is under 100 μV/K in size, so the carriers' own conduction of heat would leave a poor thermoelectric.", "The remaining notes are on the crystal's structure and ground state.", "At its size, the gap in r²SCAN+rVV10 is typically 20 to 40% too narrow, by our tests, and can be under half the real one."]}, "run_times": {"this_property": ["r²SCAN single point (7 atoms, 100 k-points): 4 s on 4 vCPUs (Intel Xeon 6975P-C).", "r²SCAN single point (7 atoms, 256 k-points): 8 s on 4 vCPUs (AMD EPYC).", "r²SCAN single point with band energies, 3 runs (7 atoms, 128 k-points): from 7 s (bands at 11 k-points) to 17 s (bands at 47 k-points) on 4 vCPUs, summing to 40 s.", "r²SCAN+SOC single point with band energies, 4 runs (7 atoms, 128 k-points): from 10 s (bands at 30 k-points) to 32 s (bands at 261 k-points) on 16 vCPUs (AMD EPYC), summing to 93 s.", "r²SCAN+SOC single point with band energies, 16 runs (7 atoms, 128 k-points): from 73 s (bands at 239 k-points) to 5.6 min (bands at 238 k-points) on 4 vCPUs (Intel Xeon), summing to 57 min.", "BoltzTraP2, band interpolation and Boltzmann transport (7 atoms, 8 bands, 4,416 irreducible k-points): 3.8 min on 16 vCPUs (AMD EPYC).", "BoltzTraP2, band interpolation and Boltzmann transport, 2 runs (7 atoms, 8 bands): 93 s (2,220 irreducible k-points) and 2.3 min (4,416 irreducible k-points) on 4 vCPUs (AMD EPYC).", "Together these used 5.5 vCPU-hours."]}}